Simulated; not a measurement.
{"film": "amorphous Ga–Zn oxide (Ga:Zn = 5:1)", "defect": "an oxygen vacancy", "method": "Plane-wave PAW DFT in VASP 6.6.1, with the potentials In_d, Ga_d_GW, Zn, O and H, at 450 eV, in a periodic amorphous cell of about 72 metal atoms, made self-consistent at the one k-point (¼, ¼, ¼). Each run begins with a rough one in PBEsol, which in a charged cell gives a BRMIX warning, as it starts from neutral atoms. Every run is a single point at a structure that r²SCAN relaxed in our DFT code, in a cell that a learned potential had quenched. A defect's structure is a minimum from a search about one site. It needn't be the lowest there, nor its charge the stable one. The cell has one defect for about 100 O, and a uniform background cancels any charge. Its O are matched to the perfect film's by the least movement, which also names any vacant site, and a distance from the defect is from the nearest of that site and its H. r²SCAN and LAK are meta-GGAs, and HSE06 is a screened hybrid. A shift is a core electron's binding energy, as XPS sees it, less its element's mean in the perfect cell. An initial-state shift has no hole, and is that of the depth of r²SCAN's 1s level, for the metals too. A shift with the hole comes from the cost in total energy of taking an electron from one atom's O 1s, In 3d, Ga 2p or Zn 2p shell and out of the cell, while the valence electrons relax, without spin, and the atoms and the other core electrons are held. That cost less the 1s level's depth is set against its mean over eight O, or two atoms of that metal, drawn at random from the perfect cell, and the difference is added to the initial-state shift. A defect's cell is aligned with the perfect one on the levels of the half of the atoms that lie furthest from the defect. The atoms described are any hydroxyl's O, the nearest metal to any H on metal and, where electrons are trapped, the nearby metal or pair of metals whose spheres gain most s electrons in r²SCAN. Beside an H, those must also match the metals that hold the electrons in our DFT code. If that leaves no O or no metal, the most changed one is added, which is that within 4 Å whose 1s level the defect moves most, up or down. In, Ga and Zn count as bonded to O within 2.65, 2.35 and 2.5 Å, and to H within 2.45, 2.2 and 2.25, and H to O within 1.3.", "film's_making": "The film is modelled by 8 cubic, periodic and stoichiometric cells of 174 atoms, with no surface and no hydrogen of their own. A learned potential cooled each from a melt, at 10 K/ps from 1,900 to 700 K, at no pressure. r²SCAN relaxed the cells to zero pressure, though a cube keeps a shear stress of about 1 GPa, and aged them: it put a vacancy (neutral, and +2) or a proton at each O, or a hydride beside each metal atom, relaxed, undid that and relaxed again, and kept any form that was over 0.04 eV lower with no O–O or metal–metal bond. A wider search can still find lower ones. A sputtered or ALD film isn't made so, and its structure may differ.", "known_errors": "An initial-state shift can have the wrong sign beside a defect: in our first 450 or so defects, r²SCAN's hole added 0.4 to 1.0 eV at a hydroxyl, and took 0.3 to 1.0 eV from a metal with trapped electrons, 0.2 ± 0.1 from a hydride's metal and 0.1 ± 0.2 from an O beside a vacancy. Beside a charged defect that was alone, with no free carriers, the shifts would be roughly 0.2 eV higher for each positive charge and lower for each negative one, which can be 100% of them, and that isn't added. The few drawn atoms leave the zero of the shifts with a hole unsure by about 0.04 eV, or 8% of a shift of 0.5 eV. In five defects' cells, a cutoff of 600 eV or four k-points moved r²SCAN's shifts by at most 0.01 eV, or 2% of their mean size. Between gases, such shifts were within about 5% of those of PySCF with all electrons, though each metal had only two or three gases. No larger cell was tried, and no second code has repeated a film.", "lab_check": "Against hydroxyls' measured O 1s shifts in eight crystalline hydroxides and oxyhydroxides, r²SCAN's were 14% (0.16 eV) off on average, mostly too small, which passes our bar of 25%. LAK's and HSE06's were 12% off. In amorphous InGaZnO₄, ZnGa₂O₄ and ZnAl₂O₄, seven separations of O 1s from a metal's line, less the same in that metal's own oxide, were 92% (0.23 eV) off in r²SCAN, which misses that bar, though the sources themselves scatter by 0.1 to 0.3 eV. The shifts of metal–metal bonds in GaSe and InSe had the right sign and were 33% too small, but are too few for a test. No shift at a vacancy or a hydride was checked.", "series": "XPS shifts: oxygen vacancies in amorphous Ga–Zn oxide (Ga:Zn = 5:1)", "cell": {"name": "cell 5, site 145", "atoms_with_no_defect": "Ga60 Zn12 O102", "side_Å": 12.83, "film's_density_g/cm³": 5.2}, "charge": "+2", "metals_about_the_vacant_site_in_the_perfect_film": "Ga3", "atoms_within_4_Å_of_the_defect_or_described_below,_by_their_numbers_in_this_cell,_xyz_in_Å": "the vacant site: 0.00 0.00 0.00; O 112: 1.75 -0.30 0.36; Ga 37: 0.88 1.24 1.01; O 125: -0.31 2.06 -0.12; O 167: -0.34 0.60 2.27; Ga 44: -0.95 1.45 -1.69; Ga 54: 1.27 -1.73 1.44; Ga 22: -1.70 -0.58 2.29; O 78: 0.00 0.45 -2.98; O 148: -0.63 -2.23 2.08; O 134: 0.59 -2.52 -1.84; Ga 19: 1.08 -1.10 -2.92; O 143: 2.53 1.95 -0.90; Ga 15: 3.19 0.26 -0.90; O 154: -2.06 -2.62 -0.37; O 75: -3.16 -0.51 1.23; O 113: -2.67 1.10 -2.19; O 129: 2.10 2.40 1.75; O 160: 1.54 -3.32 0.65; O 137: 2.77 -0.66 -2.43; Ga 28: -1.22 -2.99 -1.94; O 86: 1.74 -1.30 3.15; O 108: -1.89 -1.57 -2.97; Ga 9: -1.46 3.58 0.70", "about_this_form": ["A wider search in r²SCAN has since found a lower form at this site and charge.", "The film doesn't go back once this defect is undone, so its changes include a lasting rearrangement."], "atoms": [{"line": "O 1s of atom 112", "is": "the most changed O within 4 Å", "neighbours_(and_how_many_O_each_metal_has)": "Ga at 1.86 Å (4 O), Ga at 1.89 Å (4 O), Ga at 1.98 Å (4 O)", "from_the_defect_Å": 1.81, "in_the_perfect_film": "Ga at 1.83 Å (4 O), Ga at 1.84 Å (4 O), Ga at 1.91 Å (4 O)", "moved_from_there_Å": 1.2, "initial-state_shift_in_r²SCAN_eV": 0.7, "of_which_the_change_from_the_perfect_film_eV": 0.79, "shift_with_the_hole_eV": {"r²SCAN": 0.63, "LAK": 0.66, "HSE06": 0.66}}, {"line": "Ga 2p of atom 15", "is": "the most changed metal within 4 Å", "neighbours": "O at 1.81, 1.83, 1.90 and 1.98 Å; nearest metal Ga at 3.16 Å", "from_the_defect_Å": 3.32, "in_the_perfect_film": "O at 1.81, 1.83, 1.83 and 1.87 Å; nearest metal Zn at 3.03 Å", "moved_from_there_Å": 0.36, "initial-state_shift_in_r²SCAN_eV": 0.4, "of_which_the_change_from_the_perfect_film_eV": 0.57, "shift_with_the_hole_eV": {"r²SCAN": 0.42, "LAK": 0.36, "HSE06": 0.47}}], "other_atoms_within_4_Å": {"columns": "the atom (and its neighbours), its distance from the defect in Å, its initial-state shift in r²SCAN, and the change in that from the perfect film, in eV", "rows": ["Ga 37 (4 O, was 5 O) 1.82 0.14 0.01", "O 125 (Ga3, was Ga3Zn) 2.09 0.28 0.40", "O 167 (Ga2Zn) 2.37 0.07 0.28", "Ga 44 (4 O, was 5 O) 2.42 0.30 0.06", "Ga 54 (4 O) 2.59 0.39 0.04", "Ga 22 (4 O) 2.91 0.26 0.22", "O 78 (Ga3) 3.01 0.66 0.34", "O 148 (Ga4, was Ga3) 3.12 1.31 0.54", "O 134 (Ga3) 3.18 0.23 -0.28", "Ga 19 (4 O) 3.30 0.39 0.12", "O 143 (Ga2Zn) 3.32 -0.27 -0.08", "O 154 (Ga3) 3.36 0.18 -0.06", "O 75 (Ga3) 3.43 0.12 -0.05", "O 113 (Ga2Zn) 3.62 0.13 -0.01", "O 129 (Ga3) 3.64 0.26 -0.33", "O 160 (Ga2Zn) 3.72 -0.03 0.08", "O 137 (Ga2Zn) 3.74 0.31 0.20", "Ga 28 (4 O) 3.77 0.01 -0.23", "O 86 (Ga2, was Ga3) 3.83 -0.23 -0.22", "O 108 (Ga3) 3.85 0.34 -0.02", "Ga 9 (5 O) 3.93 -0.14 0.14"]}, "initial-state_shifts_in_r²SCAN_of_the_cell's_101_O": {"mean_change_from_the_perfect_film_of_the_15_within_4_Å_eV": 0.11, "greatest_eV": {"here": 1.31, "at_the_same_sites_in_the_perfect_film": 0.77}, "number_over_+0.8_eV": {"here": 1, "at_the_same_sites_in_the_perfect_film": 0}}, "rough_addition_to_the_shifts_beside_the_defect_if_it_were_alone,_with_no_background_or_free_carriers,_as_a_point_charge_in_the_film's_calculated_static_permittivity_eV": 0.47, "mean_seconds_for_one_hole_on_16_vCPUs,_with_the_last_two_starting_from_r²SCAN's_orbitals": {"the start in PBEsol": 281, "r²SCAN": 372, "LAK": 344, "HSE06": 3306}, "run_times": ["r²SCAN ground state, with core levels and field gradients, in VASP, 2 runs (173 to 174 atoms): 496 to 636 s each on 16 vCPUs (AMD EPYC, Intel Xeon).", "single points with a core hole in r²SCAN, then LAK, then HSE06, in VASP, 2 runs (173 atoms): 3,760 to 4,851 s each on 16 vCPUs (AMD EPYC, Intel Xeon).", "LAK ground state, with core levels and field gradients, in VASP (173 atoms): 699 s on 16 vCPUs (AMD EPYC).", "HSE06 ground state, with core levels and field gradients, in VASP (173 atoms): 3,342 s on 16 vCPUs (Intel Xeon)."]}